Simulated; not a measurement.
{"formula": "Na2BaMn(PO4)2", "space_group": "P-3m1", "property": "altermagnetism and spin splitting", "method": {"name": "r²SCAN+U (U = 1.7 eV on Mn)", "program": "dft", "known_error": "Its classing of a given order agreed with a second analysis for all 137 antiferromagnets in our tests, so it is as sure as the calculated order and structure."}, "notes": ["These values belong to the calculated collinear order, which may well not be the real one, and another order would have others.", "The remaining notes are on the crystal's structure and ground state.", "In our tests on oxides of divalent Mn or Ni, the gap in r²SCAN with a U was mostly too narrow, by up to 1.8 eV.", "r²SCAN+U can choose the wrong magnetic order, or give one to a crystal that really has none."], "structure": {"cell": {"a": 5.415, "c": 7.047}, "sites": [["Na", "2d", "1/3", "2/3", 0.3164], ["Ba", "1a", 0, 0, 0], ["Mn", "1b", 0, 0, 0.5], ["P", "2d", "1/3", "2/3", 0.7681], ["O", "2d", "1/3", "2/3", 0.9846], ["O", "6i", 0.1794, 0.8206, 0.6898]], "relaxed_in": "r²SCAN+U (U = 1.7 eV on Mn)", "starting_structure": "a calculated one from the Open Quantum Materials Database"}, "values": {"is_altermagnet": false, "largest_spin_moment_within_a_sphere_μB": 4.27}, "ground_state": {"method": "r²SCAN+U", "program": "dft", "energy_above_hull_meV_per_atom": 2, "magnetic_order": "antiferromagnetic"}, "notes_on_the_results": {"notes": ["In the calculated order, spins are opposed in 2/3 of the Mn–Mn pairs at 5.41 Å and in none at 7.05 Å. The real crystal's pattern can be another.", "It isn't an altermagnet, since a translation takes one spin's atoms to the other's, which makes the two spins' bands the same at every k-point. None of the orders that were searched is one."]}}